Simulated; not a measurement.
{"material": "amorphous Ge₀.₉Al₀.₁O₁.₉₅ on GaN", "family": "amorphous insulators on GaN and silicon carbide", "design": {"channel": "GaN", "host": "Ge", "guest": "Al", "share": 0.1, "nitrogen": 0}, "what": "one periodic stack of amorphous Ge₀.₉Al₀.₁O₁.₉₅ and GaN(0001), with two interfaces", "formula": "Al4Ga120Ge36H18N120O87", "method": "Quenched from the melt with the learned potential PET-MAD, and partly relaxed in r²SCAN with the channel's inner planes held. The barriers use this stack's line-up, HSE06 edges for the channel, and dielectric-dependent PBE0 edges for the vibrating glass. The channel is two mirrored halves, whose backs are capped with hydrogen and face each other across a gap.", "check_against_measurements": {"summary": "Barriers for holes were compared with 18 photoemission values from three groups, mostly of simple oxides on GaN. A change of insulator within one group's values was 0.63 eV off, against 1.03 eV for predicting no change, but among the metal oxides alone it was hardly better than predicting no change. Barriers for electrons failed the same check (1.6 eV off, no better than no change), and oxynitrides, the interface's own dipole and the other properties are unchecked.", "properties": {"barrier for holes": {"bar": "missed, with an error in a change of 0.63 eV, where 0.5 was allowed and predicting no change gives 1.03", "least_change_taken_as_resolved": "0.65 eV"}}, "failed": {"barrier for electrons": "an error in a change of 1.63 eV, against a bar of 0.50 and 1.60 for predicting no change"}}, "known_limit": "Against 12 measured cases on GaN and SiC, ten of this method's conduction edges were within about 0.8 eV, as often high as low. MgO's was about 3 eV too low, and that of an oxide of Al and Ti 1.5 eV too high. So a change in the barrier for electrons between insulators was no better than predicting none.", "caveats": ["By our own rule, a cell is partly crystallised if its cations' strongest Bragg peak is over half a perfect crystal's. Glassy ones have 0.15 to 0.4 of it, and some lie between.", "The hybrid's gaps of these glasses can miss those of real films by about 2 eV either way. Silica's is 9.9 eV against a measured 8.9 (Afanas'ev and Stesmans, 2000), and MgO's barriers on GaN are 2.3 eV for holes and 0.1 for electrons, against a measured 1.2 and 2.8 (Supardan and colleagues, 2019)."], "quench_ps": 14.4, "partly_crystallised": false, "strongest_bragg_peak_of_the_cations": 0.203, "barriers_ev": {"electrons": 1.49, "holes": 2.111}, "r2scan_gap_at_one_k_point_ev": 2.406, "largest_force_left_ev_angstrom": 0.074, "structure_from_learned_potential": {"lattice_angstrom": [[9.567, 5.524, 0.0], [-9.567, 5.524, 0.0], [0.0, 0.0, 49.058]], "sites_fractional": [["Ga", 0.0051, 0.5029, 0.5726], ["Ga", 0.1755, 0.8384, 0.5693], ["Ga", 0.0077, 0.0018, 0.5705], ["Ga", 0.1693, 0.332, 0.5723], ["Ga", 0.3385, 0.6698, 0.5654], ["Ga", 0.3409, 0.1693, 0.5702], ["Ga", 0.5019, 0.5002, 0.5745], ["Ga", 0.677, 0.835, 0.5723], ["Ga", 0.5036, 0.0034, 0.5726], ["Ga", 0.6696, 0.3392, 0.5729], ["Ga", 0.842, 0.6699, 0.573], ["Ga", 0.8366, 0.1661, 0.5731], ["N", 0.1711, 0.6677, 0.5576], ["N", 0.3421, 0.0044, 0.5572], ["N", 0.1718, 0.1694, 0.5581], ["N", 0.335, 0.5001, 0.559], ["N", 0.5082, 0.8359, 0.5591], ["N", 0.5049, 0.3396, 0.5586], ["N", 0.6707, 0.6639, 0.5602], ["N", 0.8412, 0.0035, 0.5582], ["N", 0.6711, 0.1714, 0.5601], ["N", 0.8391, 0.5027, 0.5592], ["N", 0.0045, 0.8351, 0.5579], ["N", 0.0038, 0.3346, 0.56], ["Ga", 0.1655, 0.6661, 0.518], ["Ga", 0.335, 0.0011, 0.5183], ["Ga", 0.1671, 0.1668, 0.5187], ["Ga", 0.3337, 0.498, 0.5187], ["Ga", 0.503, 0.8356, 0.5186], ["Ga", 0.5013, 0.3348, 0.5192], ["Ga", 0.6672, 0.6656, 0.52], ["Ga", 0.8346, 0.001, 0.5189], ["Ga", 0.6676, 0.1681, 0.5198], ["Ga", 0.8337, 0.5004, 0.5195], ["Ga", 0.9995, 0.8332, 0.5186], ["Ga", 0.0002, 0.3332, 0.5198], ["N", 0.0, 0.5, 0.5059], ["N", 0.1667, 0.8333, 0.5059], ["N", 0.0, 0.0, 0.5059], ["N", 0.1667, 0.3333, 0.5059], ["N", 0.3333, 0.6667, 0.5059], ["N", 0.3333, 0.1667, 0.5059], ["N", 0.5, 0.5, 0.5059], ["N", 0.6667, 0.8333, 0.5059], ["N", 0.5, 0.0, 0.5059], ["N", 0.6667, 0.3333, 0.5059], ["N", 0.8333, 0.6667, 0.5059], ["N", 0.8333, 0.1667, 0.5059], ["Ga", 0.0, 0.5, 0.466], ["Ga", 0.1667, 0.8333, 0.466], ["Ga", 0.0, 0.0, 0.466], ["Ga", 0.1667, 0.3333, 0.466], ["Ga", 0.3333, 0.6667, 0.466], ["Ga", 0.3333, 0.1667, 0.466], ["Ga", 0.5, 0.5, 0.466], ["Ga", 0.6667, 0.8333, 0.466], ["Ga", 0.5, 0.0, 0.466], ["Ga", 0.6667, 0.3333, 0.466], ["Ga", 0.8333, 0.6667, 0.466], ["Ga", 0.8333, 0.1667, 0.466], ["N", 0.1667, 0.6667, 0.453], ["N", 0.3333, 1.0, 0.453], ["N", 0.1667, 0.1667, 0.453], ["N", 0.3333, 0.5, 0.453], ["N", 0.5, 0.8333, 0.453], ["N", 0.5, 0.3333, 0.453], ["N", 0.6667, 0.6667, 0.453], ["N", 0.8333, 1.0, 0.453], ["N", 0.6667, 0.1667, 0.453], ["N", 0.8333, 0.5, 0.453], ["N", 0.0, 0.8333, 0.453], ["N", 1.0, 0.3333, 0.453], ["Ga", 0.1667, 0.6667, 0.4131], ["Ga", 0.3333, 1.0, 0.4131], ["Ga", 0.1667, 0.1667, 0.4131], ["Ga", 0.3333, 0.5, 0.4131], ["Ga", 0.5, 0.8333, 0.4131], ["Ga", 0.5, 0.3333, 0.4131], ["Ga", 0.6667, 0.6667, 0.4131], ["Ga", 0.8333, 1.0, 0.4131], ["Ga", 0.6667, 0.1667, 0.4131], ["Ga", 0.8333, 0.5, 0.4131], ["Ga", 0.0, 0.8333, 0.4131], ["Ga", 1.0, 0.3333, 0.4131], ["N", 0.0, 0.5, 0.4001], ["N", 0.1667, 0.8333, 0.4001], ["N", 0.0, 0.0, 0.4001], ["N", 0.1667, 0.3333, 0.4001], ["N", 0.3333, 0.6667, 0.4001], ["N", 0.3333, 0.1667, 0.4001], ["N", 0.5, 0.5, 0.4001], ["N", 0.6667, 0.8333, 0.4001], ["N", 0.5, 0.0, 0.4001], ["N", 0.6667, 0.3333, 0.4001], ["N", 0.8333, 0.6667, 0.4001], ["N", 0.8333, 0.1667, 0.4001], ["Ga", 0.0, 0.5, 0.3602], ["Ga", 0.1667, 0.8333, 0.3602], ["Ga", 0.0, 0.0, 0.3602], ["Ga", 0.1667, 0.3333, 0.3602], ["Ga", 0.3333, 0.6667, 0.3602], ["Ga", 0.3333, 0.1667, 0.3602], ["Ga", 0.5, 0.5, 0.3602], ["Ga", 0.6667, 0.8333, 0.3602], ["Ga", 0.5, 0.0, 0.3602], ["Ga", 0.6667, 0.3333, 0.3602], ["Ga", 0.8333, 0.6667, 0.3602], ["Ga", 0.8333, 0.1667, 0.3602], ["N", 0.1667, 0.6667, 0.3471], ["N", 0.3333, 1.0, 0.3471], ["N", 0.1667, 0.1667, 0.3471], ["N", 0.3333, 0.5, 0.3471], ["N", 0.5, 0.8333, 0.3471], ["N", 0.5, 0.3333, 0.3471], ["N", 0.6667, 0.6667, 0.3471], ["N", 0.8333, 1.0, 0.3471], ["N", 0.6667, 0.1667, 0.3471], ["N", 0.8333, 0.5, 0.3471], ["N", 0.0, 0.8333, 0.3471], ["N", 1.0, 0.3333, 0.3471], ["H", 0.3333, 1.0, 0.3263], ["H", 0.1667, 0.1667, 0.3263], ["H", 0.3333, 0.5, 0.3263], ["H", 0.5, 0.8333, 0.3263], ["H", 0.6667, 0.6667, 0.3263], ["H", 0.6667, 0.1667, 0.3263], ["H", 0.8333, 0.5, 0.3263], ["H", 0.0, 0.8333, 0.3263], ["H", 1.0, 0.3333, 0.3263], ["Ga", 0.0046, 0.5048, 0.0007], ["Ga", 0.1651, 0.8356, 0.0009], ["Ga", 0.9991, 0.0033, 0.9992], ["Ga", 0.1747, 0.3361, 0.998], ["Ga", 0.334, 0.6697, 0.0007], ["Ga", 0.3345, 0.1678, 0.0019], ["Ga", 0.5014, 0.5063, 0.0004], ["Ga", 0.6683, 0.8397, 0.9989], ["Ga", 0.5, 0.0018, 0.0033], ["Ga", 0.6667, 0.3408, 0.9996], ["Ga", 0.8356, 0.6719, 0.0003], ["Ga", 0.8346, 0.1731, 0.9986], ["N", 0.1682, 0.6704, 0.0134], ["N", 0.3329, 0.0004, 0.0149], ["N", 0.1678, 0.1687, 0.0129], ["N", 0.3353, 0.503, 0.013], ["N", 0.5016, 0.8357, 0.0141], ["N", 0.5024, 0.3403, 0.0129], ["N", 0.667, 0.672, 0.0127], ["N", 0.8321, 0.0061, 0.0125], ["N", 0.666, 0.1737, 0.0127], ["N", 0.834, 0.5031, 0.0132], ["N", 0.9991, 0.8368, 0.0133], ["N", 0.0067, 0.3359, 0.012], ["Ga", 0.1671, 0.6673, 0.053], ["Ga", 0.3329, 0.9996, 0.0538], ["Ga", 0.1662, 0.1669, 0.0526], ["Ga", 0.3332, 0.4998, 0.0528], ["Ga", 0.5006, 0.833, 0.0533], ["Ga", 0.5009, 0.3344, 0.0529], ["Ga", 0.6667, 0.6678, 0.0526], ["Ga", 0.8329, 0.0008, 0.0523], ["Ga", 0.6674, 0.1682, 0.0528], ["Ga", 0.8335, 0.5005, 0.0528], ["Ga", 0.9999, 0.8341, 0.0528], ["Ga", 0.0014, 0.3332, 0.0521], ["N", 0.0, 0.5, 0.066], ["N", 0.1667, 0.8333, 0.066], ["N", 0.0, 0.0, 0.066], ["N", 0.1667, 0.3333, 0.066], ["N", 0.3333, 0.6667, 0.066], ["N", 0.3333, 0.1667, 0.066], ["N", 0.5, 0.5, 0.066], ["N", 0.6667, 0.8333, 0.066], ["N", 0.5, 0.0, 0.066], ["N", 0.6667, 0.3333, 0.066], ["N", 0.8333, 0.6667, 0.066], ["N", 0.8333, 0.1667, 0.066], ["Ga", 0.0, 0.5, 0.1059], ["Ga", 0.1667, 0.8333, 0.1059], ["Ga", 0.0, 0.0, 0.1059], ["Ga", 0.1667, 0.3333, 0.1059], ["Ga", 0.3333, 0.6667, 0.1059], ["Ga", 0.3333, 0.1667, 0.1059], ["Ga", 0.5, 0.5, 0.1059], ["Ga", 0.6667, 0.8333, 0.1059], ["Ga", 0.5, 0.0, 0.1059], ["Ga", 0.6667, 0.3333, 0.1059], ["Ga", 0.8333, 0.6667, 0.1059], ["Ga", 0.8333, 0.1667, 0.1059], ["N", 0.1667, 0.6667, 0.1189], ["N", 0.3333, 1.0, 0.1189], ["N", 0.1667, 0.1667, 0.1189], ["N", 0.3333, 0.5, 0.1189], ["N", 0.5, 0.8333, 0.1189], ["N", 0.5, 0.3333, 0.1189], ["N", 0.6667, 0.6667, 0.1189], ["N", 0.8333, 1.0, 0.1189], ["N", 0.6667, 0.1667, 0.1189], ["N", 0.8333, 0.5, 0.1189], ["N", 0.0, 0.8333, 0.1189], ["N", 1.0, 0.3333, 0.1189], ["Ga", 0.1667, 0.6667, 0.1588], ["Ga", 0.3333, 1.0, 0.1588], ["Ga", 0.1667, 0.1667, 0.1588], ["Ga", 0.3333, 0.5, 0.1588], ["Ga", 0.5, 0.8333, 0.1588], ["Ga", 0.5, 0.3333, 0.1588], ["Ga", 0.6667, 0.6667, 0.1588], ["Ga", 0.8333, 1.0, 0.1588], ["Ga", 0.6667, 0.1667, 0.1588], ["Ga", 0.8333, 0.5, 0.1588], ["Ga", 0.0, 0.8333, 0.1588], ["Ga", 1.0, 0.3333, 0.1588], ["N", 0.0, 0.5, 0.1719], ["N", 0.1667, 0.8333, 0.1719], ["N", 0.0, 0.0, 0.1719], ["N", 0.1667, 0.3333, 0.1719], ["N", 0.3333, 0.6667, 0.1719], ["N", 0.3333, 0.1667, 0.1719], ["N", 0.5, 0.5, 0.1719], ["N", 0.6667, 0.8333, 0.1719], ["N", 0.5, 0.0, 0.1719], ["N", 0.6667, 0.3333, 0.1719], ["N", 0.8333, 0.6667, 0.1719], ["N", 0.8333, 0.1667, 0.1719], ["Ga", 0.0, 0.5, 0.2118], ["Ga", 0.1667, 0.8333, 0.2118], ["Ga", 0.0, 0.0, 0.2118], ["Ga", 0.1667, 0.3333, 0.2118], ["Ga", 0.3333, 0.6667, 0.2118], ["Ga", 0.3333, 0.1667, 0.2118], ["Ga", 0.5, 0.5, 0.2118], ["Ga", 0.6667, 0.8333, 0.2118], ["Ga", 0.5, 0.0, 0.2118], ["Ga", 0.6667, 0.3333, 0.2118], ["Ga", 0.8333, 0.6667, 0.2118], ["Ga", 0.8333, 0.1667, 0.2118], ["N", 0.1667, 0.6667, 0.2248], ["N", 0.3333, 1.0, 0.2248], ["N", 0.1667, 0.1667, 0.2248], ["N", 0.3333, 0.5, 0.2248], ["N", 0.5, 0.8333, 0.2248], ["N", 0.5, 0.3333, 0.2248], ["N", 0.6667, 0.6667, 0.2248], ["N", 0.8333, 1.0, 0.2248], ["N", 0.6667, 0.1667, 0.2248], ["N", 0.8333, 0.5, 0.2248], ["N", 0.0, 0.8333, 0.2248], ["N", 1.0, 0.3333, 0.2248], ["H", 0.3333, 1.0, 0.2456], ["H", 0.1667, 0.1667, 0.2456], ["H", 0.3333, 0.5, 0.2456], ["H", 0.5, 0.8333, 0.2456], ["H", 0.6667, 0.6667, 0.2456], ["H", 0.6667, 0.1667, 0.2456], ["H", 0.8333, 0.5, 0.2456], ["H", 0.0, 0.8333, 0.2456], ["H", 1.0, 0.3333, 0.2456], ["Ge", 0.6879, 0.5471, 0.9452], ["Ge", 0.6327, 0.3298, 0.7551], ["O", 0.9283, 0.6443, 0.705], ["O", 0.8427, 0.4567, 0.6532], ["O", 0.8709, 0.3786, 0.9147], ["O", 0.4436, 0.6698, 0.7093], ["O", 0.9757, 0.8536, 0.7398], ["O", 0.4729, 0.589, 0.7645], ["O", 0.472, 0.9699, 0.9646], ["O", 0.4893, 0.3492, 0.7606], ["Ge", 0.7703, 0.2462, 0.8918], ["Ge", 0.3327, 0.9991, 0.9529], ["O", 0.868, 0.9749, 0.8329], ["Ge", 0.366, 0.5031, 0.8769], ["O", 0.8169, 0.4468, 0.8264], ["O", 0.381, 0.1551, 0.6953], ["Ge", 0.4877, 0.8222, 0.9501], ["O", 0.3502, 0.672, 0.9635], ["O", 0.7342, 0.8466, 0.6072], ["O", 0.3396, 0.0174, 0.9179], ["O", 0.2034, 0.6724, 0.6849], ["Al", 0.1037, 0.6931, 0.7097], ["O", 0.8699, 0.2821, 0.8628], ["O", 0.6998, 0.3928, 0.9582], ["O", 0.6027, 0.1786, 0.7727], ["O", 0.3602, 0.1826, 0.607], ["O", 0.127, 0.6092, 0.7384], ["Ge", 0.849, 0.734, 0.7164], ["O", 0.8877, 0.8585, 0.9095], ["O", 0.6473, 0.8491, 0.9616], ["O", 0.2223, 0.3427, 0.9614], ["Ge", 0.7848, 0.9918, 0.6277], ["O", 0.9273, 0.0106, 0.6475], ["O", 0.5808, 0.4093, 0.6659], ["O", 0.0909, 0.5543, 0.8386], ["O", 0.3904, 0.9266, 0.664], ["O", 0.3287, 0.1256, 0.8714], ["Ge", 0.9367, 0.3946, 0.8351], ["O", 0.196, 0.0102, 0.6494], ["O", 0.9659, 0.2865, 0.8135], ["O", 0.1341, 0.1113, 0.913], ["Ge", 0.515, 0.3304, 0.6978], ["O", 0.9982, 0.5104, 0.9637], ["O", 0.218, 0.4037, 0.8557], ["O", 0.2917, 0.2868, 0.6527], ["O", 0.675, 0.3929, 0.6086], ["Ge", 0.9091, 0.1079, 0.8087], ["O", 0.0861, 0.0589, 0.6945], ["O", 0.0428, 0.7385, 0.6515], ["Ge", 0.2522, 0.5605, 0.8371], ["O", 0.4372, 0.4235, 0.7105], ["O", 0.4839, 0.4476, 0.8651], ["O", 0.07, 0.008, 0.6081], ["Ge", 0.0815, 0.8618, 0.6252], ["O", 0.5172, 0.5019, 0.96], ["O", 0.811, 0.2082, 0.9629], ["O", 0.6525, 0.956, 0.6516], ["O", 0.8357, 0.1467, 0.6099], ["Ge", 0.5113, 0.5827, 0.7282], ["Ge", 0.2911, 0.5816, 0.688], ["Al", 0.4598, 0.4443, 0.7841], ["O", 0.8101, 0.8301, 0.6927], ["O", 0.7829, 0.4765, 0.7696], ["Al", 0.994, 0.987, 0.9307], ["O", 0.8618, 0.1236, 0.6902], ["O", 0.9151, 0.329, 0.7335], ["O", 0.982, 0.0154, 0.9635], ["Ge", 0.1045, 0.1891, 0.7606], ["O", 0.6322, 0.8046, 0.8839], ["O", 0.5035, 0.9739, 0.6085], ["Ge", 0.4685, 0.361, 0.834], ["O", 0.4754, 0.5242, 0.6108], ["O", 0.1741, 0.4235, 0.7044], ["O", 0.2015, 0.8458, 0.6055], ["O", 0.3743, 0.1608, 0.9661], ["O", 0.6153, 0.2504, 0.8874], ["O", 0.9554, 0.0989, 0.74], ["Ge", 0.8484, 0.1548, 0.7244], ["Ge", 0.3374, 0.4387, 0.6332], ["O", 0.6753, 0.0472, 0.7335], ["O", 0.7792, 0.7104, 0.8577], ["Ge", 0.2978, 0.1422, 0.9057], ["Ge", 0.9529, 0.586, 0.631], ["Ge", 0.6266, 0.0347, 0.768], ["O", 0.82, 0.6809, 0.9631], ["O", 0.7657, 0.0507, 0.7875], ["Ge", 0.119, 0.9929, 0.7242], ["O", 0.6177, 0.7499, 0.8116], ["O", 0.0561, 0.1182, 0.7929], ["Ge", 0.6679, 0.3554, 0.6431], ["O", 0.1752, 0.8626, 0.9638], ["O", 0.3328, 0.5619, 0.6541], ["Ge", 0.5364, 0.0121, 0.6424], ["O", 0.6427, 0.3284, 0.7191], ["O", 0.6884, 0.6376, 0.7326], ["O", 0.4904, 0.8698, 0.7745], ["O", 0.7274, 0.0779, 0.9025], ["Ge", 0.7474, 0.7427, 0.8911], ["O", 0.4102, 0.3086, 0.919], ["O", 0.1677, 0.3701, 0.7592], ["O", 0.5157, 0.2299, 0.8338], ["Ge", 0.3566, 0.4064, 0.9385], ["Ge", 0.2197, 0.1605, 0.6263], ["Ge", 0.8546, 0.3698, 0.9497], ["Ge", 0.4898, 0.135, 0.8642], ["Ge", 0.0989, 0.4421, 0.7349], ["O", 0.6017, 0.486, 0.8096], ["Ge", 0.9164, 0.0039, 0.6827], ["O", 0.4576, 0.8452, 0.9164], ["O", 0.3808, 0.6593, 0.8628], ["O", 0.0305, 0.5212, 0.6094], ["Ge", 0.5786, 0.9256, 0.8901], ["O", 0.601, 0.1838, 0.6529], ["O", 0.1965, 0.8968, 0.707], ["Al", 0.4826, 0.7247, 0.7899], ["O", 0.3236, 0.6126, 0.8055], ["O", 0.1917, 0.3124, 0.61], ["O", 0.3448, 0.3488, 0.8107], ["O", 0.9077, 0.6982, 0.6095], ["Ge", 0.7815, 0.5401, 0.8022], ["O", 0.3539, 0.5149, 0.9124], ["O", 0.8597, 0.7214, 0.8058], ["O", 0.5064, 0.9833, 0.8638], ["Ge", 0.2982, 0.9999, 0.6776], ["O", 0.213, 0.127, 0.7472], ["O", 0.6763, 0.5834, 0.911], ["Ge", 0.7748, 0.7915, 0.8265]]}, "structure_after_r2scan": {"lattice_angstrom": [[9.567, 5.524, 0.0], [-9.567, 5.524, 0.0], [0.0, 0.0, 49.058]], "sites_fractional": [["Ga", 0.0018, 0.4998, 0.5729], ["Ga", 0.1726, 0.8356, 0.5698], ["Ga", 0.0053, 0.999, 0.5704], ["Ga", 0.1669, 0.3291, 0.5724], ["Ga", 0.3364, 0.6679, 0.5659], ["Ga", 0.3381, 0.1663, 0.5707], ["Ga", 0.4987, 0.4975, 0.5748], ["Ga", 0.6735, 0.8315, 0.5716], ["Ga", 0.5011, 0.0004, 0.5726], ["Ga", 0.6666, 0.3357, 0.5732], ["Ga", 0.8381, 0.6664, 0.5728], ["Ga", 0.8335, 0.1622, 0.5736], ["N", 0.1685, 0.665, 0.558], ["N", 0.339, 0.0014, 0.5575], ["N", 0.1697, 0.1667, 0.5581], ["N", 0.3328, 0.498, 0.5592], ["N", 0.5058, 0.8338, 0.5588], ["N", 0.5021, 0.3366, 0.5589], ["N", 0.6673, 0.6603, 0.56], ["N", 0.839, 0.0006, 0.5583], ["N", 0.6689, 0.1686, 0.5602], ["N", 0.8359, 0.4995, 0.5593], ["N", 0.0017, 0.832, 0.558], ["N", 0.0008, 0.3314, 0.5603], ["Ga", 0.1653, 0.666, 0.5182], ["Ga", 0.3346, 0.0008, 0.5185], ["Ga", 0.167, 0.1665, 0.5188], ["Ga", 0.3335, 0.4979, 0.5188], ["Ga", 0.5024, 0.8353, 0.5186], ["Ga", 0.5009, 0.3345, 0.5195], ["Ga", 0.6667, 0.6649, 0.5199], ["Ga", 0.8345, 0.0008, 0.519], ["Ga", 0.6673, 0.1677, 0.52], ["Ga", 0.8333, 0.4999, 0.5196], ["Ga", 0.9993, 0.8329, 0.5187], ["Ga", 0.9997, 0.3327, 0.52], ["N", 0.0, 0.5, 0.5059], ["N", 0.1667, 0.8333, 0.5059], ["N", 0.0, 0.0, 0.5059], ["N", 0.1667, 0.3333, 0.5059], ["N", 0.3333, 0.6667, 0.5059], ["N", 0.3333, 0.1667, 0.5059], ["N", 0.5, 0.5, 0.5059], ["N", 0.6667, 0.8333, 0.5059], ["N", 0.5, 0.0, 0.5059], ["N", 0.6667, 0.3333, 0.5059], ["N", 0.8333, 0.6667, 0.5059], ["N", 0.8333, 0.1667, 0.5059], ["Ga", 0.0, 0.5, 0.466], ["Ga", 0.1667, 0.8333, 0.466], ["Ga", 0.0, 0.0, 0.466], ["Ga", 0.1667, 0.3333, 0.466], ["Ga", 0.3333, 0.6667, 0.466], ["Ga", 0.3333, 0.1667, 0.466], ["Ga", 0.5, 0.5, 0.466], ["Ga", 0.6667, 0.8333, 0.466], ["Ga", 0.5, 0.0, 0.466], ["Ga", 0.6667, 0.3333, 0.466], ["Ga", 0.8333, 0.6667, 0.466], ["Ga", 0.8333, 0.1667, 0.466], ["N", 0.1667, 0.6667, 0.453], ["N", 0.3333, 1.0, 0.453], ["N", 0.1667, 0.1667, 0.453], ["N", 0.3333, 0.5, 0.453], ["N", 0.5, 0.8333, 0.453], ["N", 0.5, 0.3333, 0.453], ["N", 0.6667, 0.6667, 0.453], ["N", 0.8333, 1.0, 0.453], ["N", 0.6667, 0.1667, 0.453], ["N", 0.8333, 0.5, 0.453], ["N", 0.0, 0.8333, 0.453], ["N", 1.0, 0.3333, 0.453], ["Ga", 0.1667, 0.6667, 0.4131], ["Ga", 0.3333, 1.0, 0.4131], ["Ga", 0.1667, 0.1667, 0.4131], ["Ga", 0.3333, 0.5, 0.4131], ["Ga", 0.5, 0.8333, 0.4131], ["Ga", 0.5, 0.3333, 0.4131], ["Ga", 0.6667, 0.6667, 0.4131], ["Ga", 0.8333, 1.0, 0.4131], ["Ga", 0.6667, 0.1667, 0.4131], ["Ga", 0.8333, 0.5, 0.4131], ["Ga", 0.0, 0.8333, 0.4131], ["Ga", 1.0, 0.3333, 0.4131], ["N", 0.0, 0.5, 0.4001], ["N", 0.1667, 0.8333, 0.4001], ["N", 0.0, 0.0, 0.4001], ["N", 0.1667, 0.3333, 0.4001], ["N", 0.3333, 0.6667, 0.4001], ["N", 0.3333, 0.1667, 0.4001], ["N", 0.5, 0.5, 0.4001], ["N", 0.6667, 0.8333, 0.4001], ["N", 0.5, 0.0, 0.4001], ["N", 0.6667, 0.3333, 0.4001], ["N", 0.8333, 0.6667, 0.4001], ["N", 0.8333, 0.1667, 0.4001], ["Ga", 0.0, 0.5, 0.3602], ["Ga", 0.1667, 0.8333, 0.3602], ["Ga", 0.0, 0.0, 0.3602], ["Ga", 0.1667, 0.3333, 0.3602], ["Ga", 0.3333, 0.6667, 0.3602], ["Ga", 0.3333, 0.1667, 0.3602], ["Ga", 0.5, 0.5, 0.3602], ["Ga", 0.6667, 0.8333, 0.3602], ["Ga", 0.5, 0.0, 0.3602], ["Ga", 0.6667, 0.3333, 0.3602], ["Ga", 0.8333, 0.6667, 0.3602], ["Ga", 0.8333, 0.1667, 0.3602], ["N", 0.1667, 0.6667, 0.3471], ["N", 0.3333, 1.0, 0.3471], ["N", 0.1667, 0.1667, 0.3471], ["N", 0.3333, 0.5, 0.3471], ["N", 0.5, 0.8333, 0.3471], ["N", 0.5, 0.3333, 0.3471], ["N", 0.6667, 0.6667, 0.3471], ["N", 0.8333, 1.0, 0.3471], ["N", 0.6667, 0.1667, 0.3471], ["N", 0.8333, 0.5, 0.3471], ["N", 0.0, 0.8333, 0.3471], ["N", 1.0, 0.3333, 0.3471], ["H", 0.3333, 1.0, 0.3263], ["H", 0.1667, 0.1667, 0.3263], ["H", 0.3333, 0.5, 0.3263], ["H", 0.5, 0.8333, 0.3263], ["H", 0.6667, 0.6667, 0.3263], ["H", 0.6667, 0.1667, 0.3263], ["H", 0.8333, 0.5, 0.3263], ["H", 0.0, 0.8333, 0.3263], ["H", 1.0, 0.3333, 0.3263], ["Ga", 0.0015, 0.5025, 0.0002], ["Ga", 0.1621, 0.8325, 0.0013], ["Ga", 0.9964, 0.0008, 0.9991], ["Ga", 0.1709, 0.3336, 0.9983], ["Ga", 0.3312, 0.667, 0.001], ["Ga", 0.3313, 0.1652, 0.0018], ["Ga", 0.498, 0.5034, 0.0004], ["Ga", 0.6654, 0.8377, 0.9987], ["Ga", 0.4971, 0.0001, 0.0029], ["Ga", 0.6644, 0.3386, 0.9998], ["Ga", 0.8322, 0.6695, 0.9998], ["Ga", 0.8319, 0.1707, 0.9988], ["N", 0.1651, 0.667, 0.0135], ["N", 0.3307, 0.9985, 0.0149], ["N", 0.1648, 0.1664, 0.0129], ["N", 0.3327, 0.5003, 0.0131], ["N", 0.4993, 0.8345, 0.014], ["N", 0.4997, 0.3377, 0.0128], ["N", 0.6639, 0.6699, 0.0125], ["N", 0.8296, 0.0038, 0.0124], ["N", 0.6635, 0.1714, 0.0127], ["N", 0.8318, 0.5016, 0.013], ["N", 0.9959, 0.834, 0.0132], ["N", 0.0036, 0.3341, 0.012], ["Ga", 0.1665, 0.6667, 0.0531], ["Ga", 0.3328, 0.9995, 0.0538], ["Ga", 0.1657, 0.1666, 0.0526], ["Ga", 0.3329, 0.4995, 0.0528], ["Ga", 0.5004, 0.8331, 0.0532], ["Ga", 0.5005, 0.3342, 0.0529], ["Ga", 0.6664, 0.6676, 0.0525], ["Ga", 0.8326, 0.0005, 0.0522], ["Ga", 0.6669, 0.1678, 0.0528], ["Ga", 0.8333, 0.5005, 0.0528], ["Ga", 0.9992, 0.8337, 0.0528], ["Ga", 0.001, 0.3332, 0.0521], ["N", 0.0, 0.5, 0.066], ["N", 0.1667, 0.8333, 0.066], ["N", 0.0, 0.0, 0.066], ["N", 0.1667, 0.3333, 0.066], ["N", 0.3333, 0.6667, 0.066], ["N", 0.3333, 0.1667, 0.066], ["N", 0.5, 0.5, 0.066], ["N", 0.6667, 0.8333, 0.066], ["N", 0.5, 0.0, 0.066], ["N", 0.6667, 0.3333, 0.066], ["N", 0.8333, 0.6667, 0.066], ["N", 0.8333, 0.1667, 0.066], ["Ga", 0.0, 0.5, 0.1059], ["Ga", 0.1667, 0.8333, 0.1059], ["Ga", 0.0, 0.0, 0.1059], ["Ga", 0.1667, 0.3333, 0.1059], ["Ga", 0.3333, 0.6667, 0.1059], ["Ga", 0.3333, 0.1667, 0.1059], ["Ga", 0.5, 0.5, 0.1059], ["Ga", 0.6667, 0.8333, 0.1059], ["Ga", 0.5, 0.0, 0.1059], ["Ga", 0.6667, 0.3333, 0.1059], ["Ga", 0.8333, 0.6667, 0.1059], ["Ga", 0.8333, 0.1667, 0.1059], ["N", 0.1667, 0.6667, 0.1189], ["N", 0.3333, 1.0, 0.1189], ["N", 0.1667, 0.1667, 0.1189], ["N", 0.3333, 0.5, 0.1189], ["N", 0.5, 0.8333, 0.1189], ["N", 0.5, 0.3333, 0.1189], ["N", 0.6667, 0.6667, 0.1189], ["N", 0.8333, 1.0, 0.1189], ["N", 0.6667, 0.1667, 0.1189], ["N", 0.8333, 0.5, 0.1189], ["N", 0.0, 0.8333, 0.1189], ["N", 1.0, 0.3333, 0.1189], ["Ga", 0.1667, 0.6667, 0.1588], ["Ga", 0.3333, 1.0, 0.1588], ["Ga", 0.1667, 0.1667, 0.1588], ["Ga", 0.3333, 0.5, 0.1588], ["Ga", 0.5, 0.8333, 0.1588], ["Ga", 0.5, 0.3333, 0.1588], ["Ga", 0.6667, 0.6667, 0.1588], ["Ga", 0.8333, 1.0, 0.1588], ["Ga", 0.6667, 0.1667, 0.1588], ["Ga", 0.8333, 0.5, 0.1588], ["Ga", 0.0, 0.8333, 0.1588], ["Ga", 1.0, 0.3333, 0.1588], ["N", 0.0, 0.5, 0.1719], ["N", 0.1667, 0.8333, 0.1719], ["N", 0.0, 0.0, 0.1719], ["N", 0.1667, 0.3333, 0.1719], ["N", 0.3333, 0.6667, 0.1719], ["N", 0.3333, 0.1667, 0.1719], ["N", 0.5, 0.5, 0.1719], ["N", 0.6667, 0.8333, 0.1719], ["N", 0.5, 0.0, 0.1719], ["N", 0.6667, 0.3333, 0.1719], ["N", 0.8333, 0.6667, 0.1719], ["N", 0.8333, 0.1667, 0.1719], ["Ga", 0.0, 0.5, 0.2118], ["Ga", 0.1667, 0.8333, 0.2118], ["Ga", 0.0, 0.0, 0.2118], ["Ga", 0.1667, 0.3333, 0.2118], ["Ga", 0.3333, 0.6667, 0.2118], ["Ga", 0.3333, 0.1667, 0.2118], ["Ga", 0.5, 0.5, 0.2118], ["Ga", 0.6667, 0.8333, 0.2118], ["Ga", 0.5, 0.0, 0.2118], ["Ga", 0.6667, 0.3333, 0.2118], ["Ga", 0.8333, 0.6667, 0.2118], ["Ga", 0.8333, 0.1667, 0.2118], ["N", 0.1667, 0.6667, 0.2248], ["N", 0.3333, 1.0, 0.2248], ["N", 0.1667, 0.1667, 0.2248], ["N", 0.3333, 0.5, 0.2248], ["N", 0.5, 0.8333, 0.2248], ["N", 0.5, 0.3333, 0.2248], ["N", 0.6667, 0.6667, 0.2248], ["N", 0.8333, 1.0, 0.2248], ["N", 0.6667, 0.1667, 0.2248], ["N", 0.8333, 0.5, 0.2248], ["N", 0.0, 0.8333, 0.2248], ["N", 1.0, 0.3333, 0.2248], ["H", 0.3333, 1.0, 0.2456], ["H", 0.1667, 0.1667, 0.2456], ["H", 0.3333, 0.5, 0.2456], ["H", 0.5, 0.8333, 0.2456], ["H", 0.6667, 0.6667, 0.2456], ["H", 0.6667, 0.1667, 0.2456], ["H", 0.8333, 0.5, 0.2456], ["H", 0.0, 0.8333, 0.2456], ["H", 1.0, 0.3333, 0.2456], ["Ge", 0.6773, 0.5363, 0.9451], ["Ge", 0.6098, 0.3067, 0.7552], ["O", 0.9065, 0.6254, 0.705], ["O", 0.8291, 0.4464, 0.6538], ["O", 0.8552, 0.3637, 0.9143], ["O", 0.4193, 0.6483, 0.7102], ["O", 0.9528, 0.8324, 0.7402], ["O", 0.4476, 0.5637, 0.7648], ["O", 0.4663, 0.9683, 0.9642], ["O", 0.4654, 0.3244, 0.7606], ["Ge", 0.7496, 0.2282, 0.8923], ["Ge", 0.3214, 0.9914, 0.9527], ["O", 0.8392, 0.9544, 0.8327], ["Ge", 0.344, 0.488, 0.8767], ["O", 0.7922, 0.432, 0.8269], ["O", 0.3614, 0.1363, 0.6959], ["Ge", 0.4807, 0.8189, 0.9502], ["O", 0.346, 0.6677, 0.9639], ["O", 0.7181, 0.834, 0.6069], ["O", 0.316, 0.0042, 0.9177], ["O", 0.1827, 0.6536, 0.6845], ["Al", 0.0818, 0.6729, 0.7092], ["O", 0.8389, 0.259, 0.8621], ["O", 0.6919, 0.3841, 0.9582], ["O", 0.5798, 0.1547, 0.7725], ["O", 0.3515, 0.1742, 0.6075], ["O", 0.1036, 0.5868, 0.7378], ["Ge", 0.8256, 0.7127, 0.7168], ["O", 0.8624, 0.8469, 0.9095], ["O", 0.6416, 0.8473, 0.9614], ["O", 0.2109, 0.3384, 0.9614], ["Ge", 0.7691, 0.9774, 0.6279], ["O", 0.9072, 0.9876, 0.6477], ["O", 0.5641, 0.3915, 0.6663], ["O", 0.0632, 0.5302, 0.8384], ["O", 0.3734, 0.9119, 0.6639], ["O", 0.3103, 0.1139, 0.8714], ["Ge", 0.9072, 0.3729, 0.8346], ["O", 0.1822, 0.9989, 0.6495], ["O", 0.9296, 0.2628, 0.8124], ["O", 0.1097, 0.0984, 0.9113], ["Ge", 0.4958, 0.3112, 0.6979], ["O", 0.9905, 0.5028, 0.9631], ["O", 0.1935, 0.3832, 0.8562], ["O", 0.2801, 0.2758, 0.6529], ["O", 0.6667, 0.3814, 0.6091], ["Ge", 0.8804, 0.0858, 0.8082], ["O", 0.064, 0.037, 0.6946], ["O", 0.0285, 0.7283, 0.6519], ["Ge", 0.2247, 0.5372, 0.837], ["O", 0.4169, 0.4036, 0.7103], ["O", 0.4627, 0.4341, 0.8647], ["O", 0.0594, 0.0012, 0.6083], ["Ge", 0.0665, 0.8515, 0.6255], ["O", 0.5067, 0.4921, 0.9598], ["O", 0.8075, 0.2009, 0.9628], ["O", 0.6342, 0.9388, 0.6513], ["O", 0.8242, 0.134, 0.6103], ["Ge", 0.4878, 0.5606, 0.7286], ["Ge", 0.2701, 0.5626, 0.688], ["Al", 0.4331, 0.4176, 0.7841], ["O", 0.7865, 0.809, 0.6932], ["O", 0.7582, 0.4542, 0.77], ["Al", 0.9721, 0.9768, 0.93], ["O", 0.841, 0.1031, 0.6899], ["O", 0.8911, 0.3063, 0.7332], ["O", 0.976, 0.0023, 0.9633], ["Ge", 0.0772, 0.166, 0.7606], ["O", 0.6062, 0.7828, 0.8834], ["O", 0.4888, 0.9658, 0.6084], ["Ge", 0.445, 0.3411, 0.8344], ["O", 0.4672, 0.5144, 0.6112], ["O", 0.1507, 0.4026, 0.7036], ["O", 0.1886, 0.8375, 0.606], ["O", 0.3603, 0.1526, 0.9658], ["O", 0.5922, 0.2292, 0.8895], ["O", 0.929, 0.0746, 0.7398], ["Ge", 0.8231, 0.1317, 0.7241], ["Ge", 0.3278, 0.4282, 0.6333], ["O", 0.6493, 0.0236, 0.7327], ["O", 0.7585, 0.6939, 0.8575], ["Ge", 0.2749, 0.1294, 0.9055], ["Ge", 0.9383, 0.5756, 0.6315], ["Ge", 0.6005, 0.009, 0.7672], ["O", 0.8092, 0.6716, 0.9627], ["O", 0.7414, 0.0225, 0.7858], ["Ge", 0.0957, 0.9711, 0.7244], ["O", 0.5875, 0.7267, 0.8126], ["O", 0.0302, 0.0994, 0.7931], ["Ge", 0.6549, 0.3412, 0.6436], ["O", 0.1702, 0.8493, 0.9643], ["O", 0.3196, 0.5489, 0.6544], ["Ge", 0.5202, 0.9981, 0.6425], ["O", 0.623, 0.3085, 0.7193], ["O", 0.6653, 0.6178, 0.7333], ["O", 0.4648, 0.8446, 0.7742], ["O", 0.7115, 0.0601, 0.9023], ["Ge", 0.7264, 0.7267, 0.8907], ["O", 0.3892, 0.2953, 0.9187], ["O", 0.1428, 0.3472, 0.7586], ["O", 0.5007, 0.2162, 0.8348], ["Ge", 0.3446, 0.3993, 0.9384], ["Ge", 0.2094, 0.1499, 0.6266], ["Ge", 0.8468, 0.3611, 0.9495], ["Ge", 0.4703, 0.1194, 0.865], ["Ge", 0.0748, 0.4194, 0.7342], ["O", 0.5755, 0.4652, 0.8095], ["Ge", 0.8942, 0.982, 0.6829], ["O", 0.4424, 0.8353, 0.9168], ["O", 0.3539, 0.6408, 0.8621], ["O", 0.0165, 0.5113, 0.6098], ["Ge", 0.5604, 0.9097, 0.8899], ["O", 0.5911, 0.1701, 0.6535], ["O", 0.1751, 0.8771, 0.707], ["Al", 0.4545, 0.6989, 0.7899], ["O", 0.2947, 0.5858, 0.8051], ["O", 0.1841, 0.3057, 0.6099], ["O", 0.3192, 0.3213, 0.8108], ["O", 0.8956, 0.69, 0.6097], ["Ge", 0.7551, 0.521, 0.8021], ["O", 0.3406, 0.5064, 0.9122], ["O", 0.831, 0.7024, 0.805], ["O", 0.4873, 0.9679, 0.864], ["Ge", 0.279, 0.9819, 0.6779], ["O", 0.1871, 0.1043, 0.7478], ["O", 0.6614, 0.5685, 0.9109], ["Ge", 0.7473, 0.7712, 0.8263]]}, "definitions": "The barrier for holes is the channel's valence edge less the insulator's, and that for electrons is the insulator's conduction edge less the channel's. By our own rule, the glass's valence edge passes over one filled level for every 20 anions, which in oxides usually puts it 0.2 to 0.7 eV under the highest, and with nitrogen can put it further. Its conduction edge passes over up to as many empty levels that are spread over fewer than ten atoms.", "run_times": ["r²SCAN and HSE06 on the channel's crystal (4 atoms): 11 s on 16 vCPUs (Intel Xeon).", "melt, quench and vibrations of the glass with PET-MAD, 6 runs (115 atoms): 907 to 3,920 s each on 4 vCPUs (AMD EPYC, Intel Xeon).", "r²SCAN relaxation of the glass in the DFT code, 6 runs (115 atoms): 128 to 476 s each on 16 vCPUs (AMD EPYC, Intel Xeon).", "levels of the glass in the DFT code, once with HSE06 and twice with dielectric-dependent PBE0, 6 runs (115 atoms): 392 to 1,211 s each on 16 vCPUs (AMD EPYC).", "melt and quench of the insulator on the channel with PET-MAD, 10 runs (295 atoms): 743 to 2,589 s each on 16 vCPUs (AMD EPYC, Intel Xeon).", "r²SCAN relaxation of the stack in the DFT code, 10 runs (385 atoms): 401 to 747 s each on 16 vCPUs (AMD EPYC)."]}